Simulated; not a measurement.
{"formula": "Cs3AlBi2", "space_group": "Ibam", "property": "relaxed structure and formation energy", "method": {"name": "r²SCAN+rVV10", "program": "our DFT code"}, "notes": ["A learned potential took the relaxation's first steps, and DFT finished it. No distortion of lower symmetry was looked for, except any that an order of spins or orbitals brings, so the crystal may be unstable against one.", "The values with spin–orbit coupling rest on a further run, with no atom moved. All the others leave it out. In our tests on six compounds, our DFT code and VASP differed by 0.01 eV per atom on average in the coupling's effect on the formation energy.", "The hull is built from a list of measured and predicted phases of these elements, in the same method. Most of those were relaxed by a learned potential and then loosely by DFT, which in a few left the potential's cell as it was.", "Without spin–orbit coupling, which lowers free atoms of Tl, Pb, Bi and Po, the cohesive energy is too high.", "A label such as Cs1 counts that element's sites, in the structure's order.", "The formation energy is relative to bcc Cs, fcc Al and rhombohedral Bi.", "Our list of phases has no other structure of this formula, so none was compared.", "Its two gaps alone don't show whether spin–orbit coupling has inverted the bands.", "Without spin–orbit coupling, the gap in r²SCAN+rVV10 of a compound of Pb, Bi or Po can be far wider than the real one, as it is in PbTe and Bi₂Te₃.", "With spin–orbit coupling a gap in r²SCAN+rVV10 is usually too narrow, unless the bands are inverted, so it needn't be nearer the real one than the gap without."], "caution": "Some of these results are doubtful; see the notes after them.", "values": {"formation_energy_eV_per_atom": -0.491, "energy_above_hull_meV_per_atom": 16, "cohesive_energy_eV_per_atom": 2.35, "band_gap_eV": 0.47, "gap_is_direct": true, "least_direct_gap_eV": 0.47, "density_g_per_cm3": 5.07, "volume_Å3_per_atom": 46.04, "magnetic_order": "none", "formation_energy_with_spin_orbit_eV_per_atom": -0.479, "band_gap_with_spin_orbit_eV": 0.3, "least_direct_gap_with_spin_orbit_eV": 0.36, "dimensions_of_bonding": 3, "is_polar": false, "nearest_neighbours_Å": {"Al–Bi": 2.85, "Cs–Bi": 3.76, "Cs–Cs": 3.76}, "neighbours": {"Cs1": "6 Cs (2 at 3.76 and 4 at 4.20 Å) and 4 Bi at 3.82 Å", "Cs2": "5 Bi (1 at 3.76, 3 at 4.00 and 1 at 4.28 Å), 2 Al at 3.90 Å and 4 Cs (2 at 4.20 and 2 at 4.59 Å)", "Al": "4 Bi at 2.85 Å, 2 Al at 3.76 Å and 4 Cs at 3.90 Å", "Bi": "2 Al at 2.85 Å (83° apart) and 6 Cs (1 at 3.76, 2 at 3.82 and 3 at 4.00 Å) [1 more Cs at 4.28 Å]"}, "lowest_mixture_of_other_formulas": [{"formula": "Cs6AlBi3", "space_group": "P2_1/m", "share_of_atoms": 0.556, "formation_energy_eV_per_atom": -0.56, "structure_is_by_analogy": true}, {"formula": "Cs3Al2Bi3", "space_group": "P2_1/m", "share_of_atoms": 0.444, "formation_energy_eV_per_atom": -0.442, "structure_is_by_analogy": true}], "energy_above_that_mixture_meV_per_atom": 16}, "structure": {"cell": {"a": 9.033, "b": 16.257, "c": 7.524}, "sites": [["Cs", "4a", 0, 0, 0.25], ["Cs", "8j", 0.2197, 0.3293, 0], ["Al", "4b", 0.5, 0, 0.25], ["Bi", "8j", 0.1706, 0.5911, 0]], "relaxed_in": "r²SCAN+rVV10", "before_relaxation": {"source": "a guess, made by putting other elements into a structure that a learned potential had relaxed, and scaling its cell", "space_group": "Ibam", "cell": {"a": 9.494, "b": 16.094, "c": 7.786}, "sites": [["Cs", "4a", 0, 0, 0.25], ["Cs", "8j", 0.1893, 0.3276, 0], ["Al", "4b", 0.5, 0, 0.25], ["Bi", "8j", 0.1734, 0.5841, 0]]}}, "notes_on_the_results": {"notes": ["With a gap as narrow as this crystal's, r²SCAN+rVV10 can put the wrong valley lowest, as it does in Ge.", "No moments survive from a start with parallel spins.", "The band gap is direct, at Γ."], "on_the_method": {"known_error": "On compounds with a large volume per atom in our tests, it missed measured formation enthalpies by 0.06 eV per atom and volumes by 1.7% on average. Its competing phases and elements may have used any of our builds. Put on one zero, their energies agreed within 0.13 meV per atom in nine of ten, but about one magnetic run in fifty ended in another state."}}, "run_times": {"relaxation_and_ground_state": ["The learned potential PET-MAD, first guess at the structure, which DFT may not use (12 atoms): 15 s on 4 vCPUs (Intel Xeon).", "Our DFT code, r²SCAN+rVV10 single point, 2 runs (12 atoms): 21 s (24 k-points) and 27 s (16 k-points, spin-polarised) on 4 vCPUs (Intel Xeon).", "Our DFT code, r²SCAN+rVV10 relaxation, 2 runs (12 atoms): 10 s (75 k-points, 2 steps) and 16 s (32 k-points, 7 steps) on 16 vCPUs (Intel Xeon).", "Our DFT code, r²SCAN+rVV10 single point with band energies (12 atoms, 48 k-points, bands at 62 k-points): 7 s on 16 vCPUs (AMD EPYC).", "Our DFT code, r²SCAN+rVV10 single point with band energies (12 atoms, 48 k-points, bands at 4 k-points): 24 s on 4 vCPUs (Intel Xeon).", "Our DFT code, r²SCAN+rVV10+SOC single point with band energies, 2 runs (12 atoms, 24 k-points): 7 s (bands at 10 k-points) and 10 s (with a search for the band edges over many further k-points) on 16 vCPUs (AMD EPYC).", "Together these used 19 vCPU-minutes."]}}